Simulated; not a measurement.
{"formula": "Y2Rh2Sb", "space_group": "Immm", "property": "Mössbauer parameters", "of": {"nucleus": "121Sb"}, "method": {"name": "r²SCAN", "program": "dft", "known_error": "In our tests its isomer shifts missed 16 measured ones by 0.5 mm/s on average, and its quadrupole couplings missed 83 measured ones of various elements, three of them Sb's, by 10% in the median."}, "notes": ["The parameters are for atoms at rest. Velocities are for the γ ray of 37.13 keV. The coupling is eQVzz, for the ground level's tabulated quadrupole moment Q of −543 mb (Stone, IAEA, INDC(NDS)-0833, 2021).", "The isomer shift is against InSb, from the density at the nucleus by a straight line that is fitted to the measured shifts of 16 sites. In our tests that line put InSb itself at +0.47 mm/s, and not at zero. How well it ranks similar crystals hasn't been tested.", "Spin–orbit coupling is left out, which can move the gradients at and beside Sb. In our tests it moved some heavy elements' by next to nothing, and Bi's in Bi₂Se₃ by over half."], "structure": {"cell": {"a": 4.402, "b": 5.793, "c": 8.275}, "sites": [["Y", "4i", 0, 0, 0.2966], ["Rh", "4g", 0, 0.271, 0], ["Sb", "2b", 0, 0.5, 0.5]], "relaxed_in": "r²SCAN", "starting_structure": "a calculated one from the Alexandria database"}, "values": {"sites": {"Sb": {"isomer_shift_mm_per_s": 2.31, "quadrupole_coupling_mm_per_s": -3.95, "Vzz_1e21_V_per_m2": 9.02, "asymmetry": 0.1, "Vzz_axis": "along b"}}}, "ground_state": {"method": "r²SCAN", "program": "dft", "energy_above_hull_meV_per_atom": 39, "magnetic_order": "none"}, "notes_on_the_results": {"notes": ["By Löwdin's projections, Sb's valence shell holds 1.47 s and 3.67 p electrons, of which the p orbital along the axis of Vzz holds 1.15 electrons, and the two across it 1.26 each on average. These counts move charge from anions to cations, so they compare only between sites with like neighbours, and to about 0.03 electron. In our tests an imbalance of under 0.2 electron followed the gradient poorly. In a few test crystals an s electron was worth about −19 mm/s of shift, and a p electron +1."]}, "run_times": {"this_property": ["r²SCAN single point with electric field gradients (5 atoms, 4,000 k-points): 11 s on 16 vCPUs (AMD EPYC).", "r²SCAN single point with electric field gradients (5 atoms, 1,728 k-points): 20 s on 4 vCPUs (Intel Xeon).", "r²SCAN single point (5 atoms, 864 k-points): 12 s on 4 vCPUs (AMD EPYC).", "Together these used 5.1 vCPU-minutes."]}}